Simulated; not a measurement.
{"formula": "Mg4Pd2Pt", "space_group": "R-3m", "property": "orbital make-up of the electronic states", "method": {"name": "r²SCAN, with Löwdin's projections of the states", "program": "our DFT code", "known_error": "In our tests on 61 crystals, our DFT code and VASP agreed within 0.05 eV on a centre and 1 point on a share nine times in ten, but another choice of orbitals often changes a share by 10 to 60% of itself, and typically moves a centre by 0.1 eV, or by 0.3 for an early metal's d and 0.7 for a metal's p."}, "notes": ["Our DFT code projects the states on free atoms' orbitals, made orthogonal by Löwdin's method, and our own script averages over energy, so counts and shares are approximate.", "A shell's centre is the mean energy of the middle 80% of its filled states, over all its element's atoms, and its marks are the means around their 10% and 90% points. Its count includes its share of the bonds, so a formally empty shell has one too.", "Energies are from the Fermi level, and states are counted down to −12 eV. A shell may have gaps between its marks, so its centre is a mean and needn't be a level. Weight in a distant band can pull a mark far out, and the centre too.", "Densities of states are of both spins, and are converged to about 5%, except beside narrow peaks and in dips. Those at the Fermi level are averaged over about 0.1 eV, so beside a steep edge they take in its tail.", "These states are calculated without spin–orbit coupling, which would split Pt 5d."], "caution": "Some of these results are doubtful; see the notes after them.", "structure": {"cell": {"a": 4.466, "c": 21.397}, "sites": [["Mg", "6c", 0, 0, 0.1276], ["Mg", "6c", 0, 0, 0.3797], ["Pd", "6c", 0, 0, 0.2542], ["Pt", "3a", 0, 0, 0]], "relaxed_in": "r²SCAN", "starting_structure": "a calculated one from the Alexandria database"}, "values": {"filled_shells": {"Pd 4d": {"electrons_per_atom": 9.7, "centre_eV": -3.14, "lower_mark_eV": -4.3, "upper_mark_eV": -2.1}, "Pt 5d": {"electrons_per_atom": 9.5, "centre_eV": -3.21, "lower_mark_eV": -4.6, "upper_mark_eV": -1.8}}, "states_at_the_fermi_level_per_eV_per_atom": 0.37, "mean_states_per_eV_per_atom_in_ranges_from_the_fermi_level": {"−1.5 to 0 eV": 0.29, "−0.3 to 0 eV": 0.34, "0 to 0.3 eV": 0.39, "0 to 1.5 eV": 0.3}, "shares_at_the_fermi_level_percent": {"Pd 4d": 9, "Pt 5d": 8, "the rest": 83}, "states_at_the_fermi_level_per_eV_per_atom_of_its_element": {"Pd 4d": 0.12, "Pt 5d": 0.2}}, "ground_state": {"method": "r²SCAN", "program": "our DFT code", "energy_above_hull_meV_per_atom": 80, "magnetic_order": "none"}, "notes_on_the_results": {"notes": ["Within 1.5 eV of the Fermi level the density of states, per eV and atom and averaged over about 0.1 eV, is highest (0.40) at +0.25 eV. Within 1.5 eV of the Fermi level it is lowest (0.22) at the upper end of that range.", "The rest of the states lies in shells that aren't named, such as most elements' outer s, or in no orbital, as between the atoms. At the Fermi level it is so large that the named shells are a poor description. Most metals' empty p shells aren't projected on, so their neighbours' counts and shares take in part of that weight."]}, "run_times": {"this_property": ["Our DFT code, r²SCAN single point with density of states (7 atoms, 9×9×9 k-mesh, 17×17×17 k-mesh for the density of states): 29 s on 16 vCPUs (AMD EPYC)."]}}